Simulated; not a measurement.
{"material": "amorphous Si₀.₈Hf₀.₂O₂ on monolayer WSe₂", "family": "amorphous insulators on monolayer channels", "design": {"channel": "WSe2", "host": "Si", "guest": "Hf", "share": 0.2, "nitrogen": 0}, "what": "one cell of amorphous Si₀.₈Hf₀.₂O₂", "formula": "Hf7O70Si28", "method": "Quenched from the melt with the learned potential PET-MAD, which also gave the vibrations, and relaxed with its cell in r²SCAN (our DFT code). The gap with vibrations is from one snapshot, so its difference from the gap at rest is noisy. A gap is at Γ. It passes over one filled level for every 20 anions, and up to as many empty ones that are spread over fewer than ten atoms. The optical permittivity is from r²SCAN in VASP.", "check_against_measurements": {"summary": "This method failed its check, against 20 barriers for holes by photoemission on MoS₂ and WS₂ of one or more layers. A change of insulator was 1.31 eV off (root mean square), where 0.5 was allowed and predicting no change gives 1.28. The values were 1.0 eV off, and the worst, one each of TiO₂ and ZnO, 2.5 eV. Three changes of channel on silica were 0.95 eV off, against 0.57. Six conduction edges by internal photoemission were from 0.4 eV too low to 1.4 eV too high. These figures are from before hydrogen was tethered to the anions in the melt. The channel's gap, which the barrier for electrons subtracts, is unchecked, as are the density, the permittivity and the bonds.", "properties": {}}, "caveats": ["By our own rule, a cell is partly crystallised if its cations' strongest Bragg peak is over half a perfect crystal's. Glassy ones have 0.15 to 0.4 of it, and some lie between.", "The hybrid's gaps of these glasses can miss those of real films by about 2 eV either way. Silica's is 9.9 eV against a measured 8.9 (Afanas'ev and Stesmans, 2000)."], "quench_ps": 13.8, "partly_crystallised": false, "density_g_cm3": 3.326, "optical_permittivity_zz": 2.377, "gap_ev": {"r2scan": 5.745, "hse06": 6.846, "dielectric_dependent_pbe0": 9.33, "dielectric_dependent_pbe0_with_vibrations": 8.99}, "cations": {"Hf": {"anions_around": 5.0, "median_bond_angstrom": 1.976}, "Si": {"anions_around": 4.0, "median_bond_angstrom": 1.619}}, "largest_force_left_ev_angstrom": 0.03, "structure_from_learned_potential": {"lattice_angstrom": [[11.67, 0.0, 0.0], [0.0, 11.67, 0.0], [0.0, 0.0, 11.67]], "sites_fractional": [["Hf", 0.8837, 0.8124, 0.1305], ["O", 0.3497, 0.9106, 0.4691], ["O", 0.3861, 0.2507, 0.8525], ["Si", 0.5841, 0.1317, 0.3166], ["O", 0.4771, 0.0333, 0.0309], ["O", 0.2424, 0.253, 0.6697], ["O", 0.0383, 0.4794, 0.2581], ["O", 0.7079, 0.3226, 0.126], ["O", 0.2099, 0.888, 0.0606], ["O", 0.0665, 0.0592, 0.0206], ["O", 0.5997, 0.5168, 0.1562], ["O", 0.4947, 0.1748, 0.2159], ["O", 0.7668, 0.4871, 0.9915], ["O", 0.558, 0.9978, 0.3222], ["Si", 0.2477, 0.8926, 0.1931], ["Hf", 0.4483, 0.8746, 0.3397], ["Si", 0.493, 0.5879, 0.1003], ["O", 0.4631, 0.2879, 0.6396], ["Hf", 0.6464, 0.4047, 0.651], ["Si", 0.9944, 0.0359, 0.4459], ["O", 0.2813, 0.9441, 0.6823], ["Si", 0.9487, 0.0399, 0.6866], ["Si", 0.3917, 0.9447, 0.5968], ["O", 0.3502, 0.5467, 0.5812], ["O", 0.6339, 0.0814, 0.8491], ["O", 0.8559, 0.1005, 0.7709], ["O", 0.168, 0.2668, 0.9383], ["Si", 0.3125, 0.5648, 0.293], ["O", 0.1218, 0.7159, 0.5414], ["O", 0.1305, 0.9021, 0.8534], ["O", 0.498, 0.8591, 0.6281], ["O", 0.9739, 0.8974, 0.4473], ["Si", 0.5846, 0.7756, 0.5543], ["Si", 0.6359, 0.76, 0.9969], ["O", 0.3474, 0.8022, 0.2257], ["Si", 0.6037, 0.028, 0.9749], ["O", 0.561, 0.1963, 0.4398], ["O", 0.3235, 0.1823, 0.0623], ["O", 0.3753, 0.578, 0.1687], ["Si", 0.9174, 0.522, 0.6958], ["Hf", 0.0747, 0.7449, 0.3748], ["O", 0.8281, 0.9521, 0.2046], ["Hf", 0.1847, 0.2196, 0.513], ["Si", 0.1915, 0.9979, 0.7741], ["Si", 0.9502, 0.5552, 0.1867], ["Si", 0.8368, 0.0846, 0.2431], ["O", 0.1093, 0.3345, 0.4202], ["Si", 0.7592, 0.2149, 0.0572], ["O", 0.9472, 0.3469, 0.0073], ["O", 0.2053, 0.6459, 0.3246], ["Si", 0.3534, 0.3076, 0.7305], ["Si", 0.0996, 0.9289, 0.9864], ["Si", 0.3196, 0.565, 0.7154], ["Si", 0.4542, 0.1951, 0.5295], ["O", 0.9399, 0.0962, 0.333], ["O", 0.5543, 0.4425, 0.5118], ["O", 0.721, 0.1437, 0.2923], ["O", 0.9298, 0.905, 0.6839], ["O", 0.6971, 0.2526, 0.7079], ["O", 0.1364, 0.8778, 0.2742], ["O", 0.7589, 0.7342, 0.0554], ["O", 0.5796, 0.4859, 0.7776], ["O", 0.0372, 0.494, 0.6259], ["O", 0.968, 0.6912, 0.2232], ["O", 0.4218, 0.5795, 0.3805], ["O", 0.0848, 0.069, 0.715], ["O", 0.3263, 0.4375, 0.7667], ["O", 0.1189, 0.2784, 0.2007], ["Si", 0.7385, 0.1665, 0.8067], ["O", 0.7175, 0.7956, 0.5846], ["O", 0.6372, 0.895, 0.9702], ["O", 0.7988, 0.4838, 0.6408], ["O", 0.8202, 0.5087, 0.2078], ["O", 0.1265, 0.0728, 0.4579], ["O", 0.3402, 0.2202, 0.4557], ["O", 0.9883, 0.8508, 0.0129], ["O", 0.9254, 0.6861, 0.4412], ["O", 0.6802, 0.1008, 0.0655], ["O", 0.6146, 0.6891, 0.8789], ["O", 0.7733, 0.2387, 0.9221], ["O", 0.5366, 0.7213, 0.0874], ["O", 0.9525, 0.6647, 0.687], ["O", 0.5639, 0.7856, 0.4179], ["Si", 0.2848, 0.1943, 0.9291], ["Si", 0.0895, 0.6264, 0.6381], ["O", 0.4447, 0.0733, 0.5947], ["O", 0.3307, 0.0122, 0.2122], ["O", 0.4762, 0.5372, 0.9722], ["O", 0.8737, 0.1678, 0.1303], ["Si", 0.9035, 0.4699, 0.9637], ["O", 0.9703, 0.5611, 0.0477], ["Si", 0.4694, 0.5519, 0.5075], ["Si", 0.1323, 0.3817, 0.292], ["Si", 0.5221, 0.588, 0.8514], ["Hf", 0.8841, 0.7882, 0.5669], ["O", 0.263, 0.0736, 0.8647], ["O", 0.2605, 0.4352, 0.2907], ["O", 0.5481, 0.644, 0.5778], ["O", 0.9295, 0.0922, 0.5576], ["Hf", 0.0547, 0.2257, 0.0564], ["O", 0.9253, 0.4899, 0.8295], ["O", 0.4124, 0.6416, 0.7838], ["Si", 0.4085, 0.1007, 0.1336], ["Si", 0.7207, 0.4613, 0.1215], ["O", 0.1932, 0.6203, 0.7294]]}, "structure_after_r2scan": {"lattice_angstrom": [[11.238, 0.08, 0.072], [0.08, 11.953, -0.433], [0.072, -0.433, 11.744]], "sites_fractional": [["Hf", 0.9165, 0.8204, 0.135], ["O", 0.3542, 0.9154, 0.4481], ["O", 0.3846, 0.2635, 0.8477], ["Si", 0.5768, 0.1271, 0.3161], ["O", 0.4689, 0.0142, 0.0427], ["O", 0.2282, 0.2698, 0.6706], ["O", 0.0443, 0.483, 0.2594], ["O", 0.7064, 0.3273, 0.1375], ["O", 0.2128, 0.8867, 0.0407], ["O", 0.0674, 0.0565, 0.0084], ["O", 0.5987, 0.5223, 0.1592], ["O", 0.4789, 0.168, 0.2249], ["O", 0.7669, 0.479, 0.9945], ["O", 0.5577, 0.9941, 0.312], ["Si", 0.231, 0.9012, 0.1767], ["Hf", 0.4581, 0.8649, 0.3211], ["Si", 0.4963, 0.5993, 0.1081], ["O", 0.4575, 0.2937, 0.6399], ["Hf", 0.6469, 0.387, 0.6614], ["Si", 0.9911, 0.0343, 0.4513], ["O", 0.2729, 0.9443, 0.6595], ["Si", 0.9423, 0.0378, 0.69], ["Si", 0.3896, 0.9503, 0.579], ["O", 0.3567, 0.5447, 0.5882], ["O", 0.6216, 0.0673, 0.8612], ["O", 0.8449, 0.0931, 0.7793], ["O", 0.1654, 0.2603, 0.9332], ["Si", 0.3209, 0.561, 0.3027], ["O", 0.0984, 0.7197, 0.5511], ["O", 0.1375, 0.9048, 0.8353], ["O", 0.4978, 0.8671, 0.6104], ["O", 0.9845, 0.8974, 0.449], ["Si", 0.5867, 0.7756, 0.5405], ["Si", 0.6531, 0.762, 0.0148], ["O", 0.3323, 0.8171, 0.2149], ["Si", 0.6007, 0.018, 0.986], ["O", 0.5587, 0.1903, 0.4438], ["O", 0.3331, 0.185, 0.051], ["O", 0.3771, 0.5926, 0.1813], ["Si", 0.9223, 0.5118, 0.6998], ["Hf", 0.0743, 0.7487, 0.3704], ["O", 0.8353, 0.9579, 0.1959], ["Hf", 0.172, 0.2338, 0.5129], ["Si", 0.1927, 0.0017, 0.7631], ["Si", 0.9582, 0.5544, 0.1849], ["Si", 0.8393, 0.087, 0.2432], ["O", 0.1066, 0.3407, 0.4129], ["Si", 0.7511, 0.2134, 0.0683], ["O", 0.9442, 0.3359, 0.9979], ["O", 0.2183, 0.6504, 0.3453], ["Si", 0.344, 0.3203, 0.7336], ["Si", 0.101, 0.9275, 0.9681], ["Si", 0.3237, 0.572, 0.7218], ["Si", 0.4468, 0.1953, 0.5316], ["O", 0.9375, 0.0932, 0.3417], ["O", 0.5675, 0.4398, 0.525], ["O", 0.7172, 0.146, 0.2925], ["O", 0.934, 0.9048, 0.6831], ["O", 0.679, 0.2382, 0.7242], ["O", 0.1038, 0.873, 0.2399], ["O", 0.7796, 0.7391, 0.0725], ["O", 0.5871, 0.4877, 0.7835], ["O", 0.0497, 0.4937, 0.6274], ["O", 0.9854, 0.6872, 0.2168], ["O", 0.4352, 0.5606, 0.3862], ["O", 0.0793, 0.0748, 0.721], ["O", 0.322, 0.4505, 0.7731], ["O", 0.1212, 0.2795, 0.1931], ["Si", 0.7215, 0.1564, 0.8187], ["O", 0.7226, 0.7995, 0.5739], ["O", 0.6501, 0.8914, 0.9852], ["O", 0.8075, 0.4549, 0.6451], ["O", 0.8241, 0.5134, 0.209], ["O", 0.1239, 0.0815, 0.4663], ["O", 0.3324, 0.2226, 0.4569], ["O", 0.989, 0.8495, 0.9937], ["O", 0.9219, 0.6919, 0.4237], ["O", 0.6701, 0.1032, 0.0757], ["O", 0.6301, 0.6862, 0.8964], ["O", 0.757, 0.2313, 0.9345], ["O", 0.5481, 0.7287, 0.1064], ["O", 0.9401, 0.6539, 0.6909], ["O", 0.5666, 0.7752, 0.4042], ["Si", 0.2906, 0.1951, 0.9205], ["Si", 0.0871, 0.6286, 0.6427], ["O", 0.4356, 0.0789, 0.5913], ["O", 0.2941, 0.0274, 0.2005], ["O", 0.4739, 0.5527, 0.978], ["O", 0.8737, 0.1692, 0.1356], ["Si", 0.9083, 0.4587, 0.962], ["O", 0.9832, 0.5446, 0.0474], ["Si", 0.4807, 0.5465, 0.5137], ["Si", 0.1354, 0.3828, 0.2879], ["Si", 0.5304, 0.5931, 0.8608], ["Hf", 0.8943, 0.7816, 0.5692], ["O", 0.2779, 0.0756, 0.8479], ["O", 0.2674, 0.4356, 0.2869], ["O", 0.5536, 0.651, 0.5721], ["O", 0.9158, 0.0842, 0.5645], ["Hf", 0.0522, 0.2207, 0.0506], ["O", 0.9344, 0.4831, 0.8309], ["O", 0.4218, 0.6465, 0.7908], ["Si", 0.393, 0.0988, 0.1334], ["Si", 0.7223, 0.461, 0.125], ["O", 0.195, 0.6353, 0.7315]]}, "run_times": ["r²SCAN and HSE06 on the channel in our DFT code, 2 runs (3 to 12 atoms): 24 to 45 s each on 16 vCPUs (AMD EPYC, Intel Xeon).", "melt, quench and vibrations of the glass with PET-MAD, 6 runs (105 atoms): 878 to 936 s each on 4 vCPUs (Intel Xeon).", "r²SCAN relaxation of the glass in our DFT code, 6 runs (105 atoms): 92 to 231 s each on 16 vCPUs (AMD EPYC, Intel Xeon).", "levels of the glass in our DFT code, once with HSE06 and twice with dielectric-dependent PBE0, 6 runs (105 atoms): 227 to 608 s each on 16 vCPUs (AMD EPYC, Intel Xeon).", "melt and quench of the film with PET-MAD, 16 runs (147 atoms): 2,229 to 2,864 s each on 4 vCPUs (AMD EPYC).", "relaxation of the sheet on the film with PET-MAD and D3, 16 runs (183 atoms): 374 to 1,262 s each on 4 vCPUs (AMD EPYC).", "r²SCAN+rVV10 relaxation of the stack in our DFT code, 16 runs (183 atoms): 107 to 355 s each on 16 vCPUs (AMD EPYC, Intel Xeon)."]}